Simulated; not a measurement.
{"formula": "YMgAlSe4", "space_group": "Imma", "property": "point defect", "of": {"defect": "Al vacancy"}, "method": {"name": "HSE06 supercell at one k-point, with the atoms held where r²SCAN+rVV10 left them after a search in PBEsol, and corrected for its size", "program": "VASP 6.6.1, with our DFT code for the band gap and the permittivities, and pydefect 0.10.1 for the correction"}, "notes": ["Charges from +3 to −3 were calculated, in a supercell of 56 atoms whose images lie 11.1 Å apart. There, at one mean-value k-point, away from Γ, VASP relaxed 27 defect structures with PBEsol, and then, with r²SCAN+rVV10, the best at each charge that the defect held. A relaxation stops, often at its first step in the second functional, once it is predicted to gain under 4 meV more in the first or 8 meV in the second, and that gain is counted. One that runs out of steps may have up to 50 meV left. The size correction (after Kumagai and Oba) uses a static permittivity of 11.8 to 13.5 by axis."], "caution": "Some of these results are doubtful; see the notes after them.", "values": {"host_band_gap_eV": 1.4, "stable_charges": [3, 2, 1, -3], "transition_levels": [{"charges": "+3/+2", "above_valence_band_eV": 0.1, "below_conduction_band_eV": 1.3}, {"charges": "+2/+1", "above_valence_band_eV": 0.23, "below_conduction_band_eV": 1.17}, {"charges": "+1/-3", "above_valence_band_eV": 0.97, "below_conduction_band_eV": 0.43}]}, "structure": {"cell": {"a": 7.867, "b": 7.874, "c": 11.121}, "sites": [["Y", "4c", 0.25, 0.25, 0.25], ["Mg", "4a", 0, 0, 0], ["Al", "4e", 0, 0.25, 0.619], ["Se", "8h", 0, 0.0065, 0.7524], ["Se", "8i", 0.2408, 0.25, 0.9963]], "relaxed_in": "r²SCAN+rVV10", "starting_structure": "a calculated one from the Alexandria database"}, "ground_state": {"method": "r²SCAN+rVV10", "program": "our DFT code", "energy_above_hull_meV_per_atom": 58, "magnetic_order": "none"}, "notes_on_the_results": {"notes": ["VASP then ran HSE06 on eight of the defect's structures and on the perfect cell, with the atoms held. Those are the states that were stable in r²SCAN or might become so, and the hybrid hasn't tested any other charge. The valence-band top is the perfect cell's highest level, moved by r²SCAN's step from its k-point to the true top, and the gap of 1.4 eV is HSE06's by our DFT code.", "As the Fermi level rises through the gap, the defect's charge goes from +3 to +2, then +1, then −3. (+3/+2) lies 0.10 eV above the valence-band top and 1.30 eV below the conduction-band bottom. (+2/+1) lies 0.23 eV above the valence-band top and 1.17 eV below the conduction-band bottom. (+1/−3) lies 0.97 eV above the valence-band top and 0.43 eV below the conduction-band bottom. It takes more than one electron at once (negative U), and there the charge 0 lies 0.35 eV higher, −1 lies 0.38 eV higher and −2 lies 0.20 eV higher.", "Counting from the valence-band top, the study from r²SCAN+rVV10's energies, in the same gap, has (+3/+2) at 0.07 eV; (+2/+1) at 0.33 eV; (+1/−3) at 0.89 eV.", "At a charge of −3, its 4 nearest Se (at first 2.42 Å away) move about 0.1 Å outwards. At a charge of +1, one Se atom nearby moves 2.3 Å, into the empty site, and then has 2 Se at 2.39 to 2.42 Å. At a charge of +2, with one unpaired electron and 65% of the atoms' spin on three Se, one Se atom nearby moves 2.8 Å, into the empty site, and then has 3 Se at 2.45 to 2.54 Å. At a charge of +3, one Se atom nearby moves 2.5 Å, into the empty site, and then has 3 Se at 2.36 to 2.45 Å.", "At a charge of −1 or above, the vacancy's holes can bond the anions around it in many ways. So further starting structures brought those anions together, or moved one towards the empty site. The most promising new structures, if any, were also relaxed in r²SCAN+rVV10, and count where it finds them clearly lower. A still lower one isn't ruled out. That near the valence-band top, and at so high a charge, (+3/+2) and (+2/+1) may not lie in the gap at all, given the error of the correction for the cell's size.", "At a charge of +2 and +3 it has in effect become Se on Al's site beside a vacancy of Se. No barrier to that change was calculated, so a plain vacancy may persist, with other levels. Only the nearest neighbours are listed, so longer bonds may be left out.", "The charge +2 is stable by only 0.07 eV, which is within this method's error, so it may not be stable at all.", "The remaining notes are on the crystal's structure and ground state.", "At its size, the gap in r²SCAN+rVV10 is typically 20 to 40% too narrow, by our tests, and can be under half the real one."], "on_the_method": {"known_error": "This sort of defect wasn't checked systematically, but donors' levels deeper than 0.1 eV were 0.3 eV from measured ones on average, and anion vacancies' 0.5 eV."}}, "run_times": {"this_property": ["Our DFT code, r²SCAN single point, 2 runs (14 atoms): 8 s (3×3×3 k-mesh) and 18 s (5×5×5 k-mesh) on 4 vCPUs (AMD EPYC).", "Our DFT code, r²SCAN single point with band energies (14 atoms, 3×3×3 k-mesh, bands at 47 k-points): 10 s on 16 vCPUs (AMD EPYC).", "Our DFT code, r²SCAN single point with band energies, 2 runs (14 atoms): 11 s (3×3×3 k-mesh, bands at 5 k-points) and 13 s (4×4×4 k-mesh, bands at 4 k-points) on 4 vCPUs.", "Our DFT code, HSE06 single point (14 atoms, 48 k-points): 2.2 min on 16 vCPUs (Intel Xeon).", "Our DFT code, r²SCAN DFPT Γ-point phonons, permittivity and Born charges with their ground state (14 atoms, 72 k-points, further k-points of its own for the field's response): 60 s on 16 vCPUs (AMD EPYC).", "pydefect, finite-size charge corrections, 43 runs: 2 to 3 s each on 4 vCPUs, summing to 1.7 min.", "Its runs, timed or not, include those on the perfect crystal, and the semilocal search for the defect's structures."]}}